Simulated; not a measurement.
{"formula": "Fe2Pt3Ag", "space_group": "P4/mmm", "property": "magnetic moments under pressure", "method": {"name": "r²SCAN, from cells of slightly less and more volume with the shape and atoms relaxed, at 0 K", "program": "dft", "known_error": "In our tests of r²SCAN on three strongly magnetic metals, the net moment's fall with pressure was within 12% of the measured one in two of them, but three times too small in YFe₂, and in 29 crystals whose d ln m/d ln V was 1 or more, another meta-GGA found no magnetic order in half, and typically differed by a factor of two in the rest."}, "notes": ["The values leave out spin–orbit coupling.", "The remaining notes are on the crystal's structure and ground state.", "r²SCAN puts the magnetic metals Cr, Fe and Co too low in energy beside many of their compounds, so one that has been made can seem unstable, most of all where that element is among its competing phases.", "r²SCAN can give a metal moments that are too large, or that the real one lacks, and can choose the wrong order."], "caution": "The crystal's structure or ground state is in some doubt; see the notes after the results.", "values": {"log_moment_slope_with_log_volume": 0.45, "hydrostatic_bulk_modulus_GPa": 191}, "structure": {"cell": {"a": 2.776, "c": 11.435}, "sites": [["Fe", "2g", 0, 0, 0.1605], ["Pt", "1c", 0.5, 0.5, 0], ["Pt", "2h", 0.5, 0.5, 0.3131], ["Ag", "1b", 0, 0, 0.5]], "relaxed_in": "r²SCAN", "starting_structure": "a calculated one from the Alexandria database"}, "ground_state": {"method": "r²SCAN", "program": "dft", "energy_above_hull_meV_per_atom": 18, "magnetic_order": "ferromagnetic", "kind_of_order_is_decided_in_this_method": false}, "notes_on_the_results": {"notes": ["With 2% less and more volume (steps of 0.02 in ln V), and the shape and atoms relaxed, in the same magnetic order, the pressure changes by +4.05 and −3.59 GPa, which is a bulk modulus of 191 GPa. Each 1% of volume changes a by 0.33% and c by 0.33%.", "The integral of the spin density's size, which is 1.37 μB per atom, changes by −0.86% when squeezed and by +0.95% when stretched, so d ln m/d ln V is 0.45. The net moment changes by −0.065 and +0.077 μB per formula unit.", "The remaining notes are on the crystal's structure and ground state.", "The magnetic order is undecided, since the lowest states are too close to rank with confidence."]}, "run_times": {"this_property": ["r²SCAN relaxation in a fixed cell, 7 runs (6 atoms, 972 k-points, spin-polarised): from 12 s (3 steps) to 28 s (4 steps) on 16 vCPUs (AMD EPYC), summing to 2.0 min."]}}